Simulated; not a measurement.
{"formula": "Tb2S3", "space_group": "Pnma", "property": "phonon spectrum", "method": {"name": "harmonic phonons by finite displacements in r²SCAN", "program": "Our DFT code for the forces and phonopy 4.13 for the interpolation, with our own scripts for the force constants and sums", "known_error": "In our tests of r²SCAN on insulators without moments, the highest optical frequency at Γ, without any longitudinal shift, was typically 1.3% from the measured one (91 crystals) and the entropy at 298 K 1.2% (62), with nine in ten within about 6 and 4%, but one soft polar mode was 30% too low."}, "notes": ["The force constants are from frozen waves at 8 distinct wavevectors, on a superlattice that is at least 7 Å across.", "The LO–TO splitting is from Born charges and ε∞ found by perturbation theory in our DFT code with r²SCAN.", "On a superlattice under 10 Å across the displacements may be off by 5% or more, since it has few of the long waves on which they rest.", "The sums over the modes are given whether or not the crystal survives to each temperature, and leave out anharmonicity and thermal expansion.", "The sums also lack the part of the 4f electrons that are held in the core.", "An instability between the calculated wavevectors could be missed, as could a weak one to a uniform strain.", "The Debye temperature is that of a Debye spectrum with the same mean frequency, and can lie far from the usual one, which rests on the sound waves.", "The dispersion's lines are in the reciprocal axes of the conventional cell, and run from Γ up to the wave that doubles the primitive cell. A point with * is interpolated, which is least sure for the lowest branches, and can make a real mode imaginary. At ζ = 0 the longitudinal modes have their shift for that direction. On a superlattice under 10 Å across, a low mode with * can be off by half or more, as one was in our test of HfVGe.", "Wavevectors q are in the reciprocal axes of the conventional cell.", "Our tests of these vibrations against measurement had no crystal with a partly filled 4f shell in the core.", "The remaining notes are on the crystal's structure and ground state.", "Tb is calculated as trivalent, with its 4f electrons held in the core, so their moment and levels are left out. Its PAW file is pslibrary's, regenerated with an added f projector that was set by agreement with VASP."], "caution": "The crystal's structure or ground state is in some doubt; see the notes after the results.", "values": {"has_imaginary_modes": false, "highest_frequency_cm-1": 347, "optical_frequencies_at_gamma_cm-1": [44, 50, 55, 56, 67, 77, 78, 78, 79, 84, 85, 89, 92, 92, 99, 113, 115, 126, 142, 143, 144, 167, 184, 195, 196, 197, 198, 198, 201, 202, 207, 207, 208, 219, 221, 225, 226, 229, 233, 235, 236, 240, 243, 248, 248, 254, 257, 260, 264, 294, 297, 300, 306, 313, 330, 347, 347], "frequencies_at_zone_boundary_cm-1": {"q = (0, 0, 1/2)": [28, 28, 28, 28, 48, 48, 63, 63, 70, 70, 81, 81, 88, 88, 88, 88, 94, 94, 120, 120, 136, 136, 146, 146, 182, 182, 190, 190, 200, 200, 201, 201, 204, 204, 208, 208, 225, 225, 229, 229, 231, 231, 238, 238, 246, 246, 248, 248, 257, 257, 278, 278, 300, 300, 304, 304, 324, 324, 347, 347], "q = (1/2, 0, 1/2)": [47, 47, 58, 58, 59, 59, 65, 65, 71, 71, 81, 81, 82, 82, 99, 99, 106, 106, 107, 107, 131, 131, 133, 133, 168, 168, 173, 173, 198, 198, 202, 202, 203, 203, 213, 213, 224, 224, 230, 230, 235, 235, 239, 239, 252, 252, 252, 252, 261, 261, 266, 266, 284, 284, 306, 306, 342, 342, 342, 342], "q = (1/2, 0, 0)": [48, 48, 56, 56, 60, 60, 69, 69, 73, 73, 76, 76, 85, 85, 92, 92, 103, 103, 116, 116, 124, 124, 138, 138, 167, 167, 175, 175, 197, 197, 202, 202, 204, 204, 214, 214, 223, 223, 231, 231, 234, 234, 239, 239, 252, 252, 252, 252, 260, 260, 266, 266, 284, 284, 308, 308, 340, 340, 343, 343], "q = (0, 1/2, 0)": [73, 73, 82, 82, 84, 84, 84, 84, 87, 87, 93, 93, 98, 98, 100, 100, 113, 113, 138, 138, 144, 144, 158, 158, 174, 174, 190, 190, 196, 196, 201, 201, 211, 211, 216, 216, 218, 218, 229, 229, 239, 239, 246, 246, 262, 262, 264, 264, 274, 274, 281, 281, 294, 294, 311, 311, 318, 318, 320, 320], "q = (0, 1/2, 1/2)": [73, 73, 81, 81, 84, 84, 84, 84, 89, 89, 94, 94, 95, 95, 100, 100, 112, 112, 139, 139, 143, 143, 158, 158, 178, 178, 183, 183, 197, 197, 204, 204, 210, 210, 213, 213, 218, 218, 232, 232, 242, 242, 243, 243, 262, 262, 265, 265, 269, 269, 283, 283, 294, 294, 311, 311, 318, 318, 320, 320], "q = (1/2, 1/2, 0)": [76, 76, 76, 76, 80, 80, 80, 80, 91, 91, 91, 91, 96, 96, 96, 96, 129, 129, 129, 129, 151, 151, 151, 151, 186, 186, 186, 186, 201, 201, 201, 201, 212, 212, 212, 212, 229, 229, 229, 229, 239, 239, 239, 239, 256, 256, 256, 256, 277, 277, 277, 277, 303, 303, 303, 303, 320, 320, 320, 320], "q = (1/2, 1/2, 1/2)": [78, 78, 78, 78, 79, 79, 79, 79, 92, 92, 92, 92, 95, 95, 95, 95, 129, 129, 129, 129, 151, 151, 151, 151, 186, 186, 186, 186, 200, 200, 200, 200, 212, 212, 212, 212, 234, 234, 234, 234, 235, 235, 235, 235, 256, 256, 256, 256, 278, 278, 278, 278, 303, 303, 303, 303, 320, 320, 320, 320]}, "dispersion_cm-1": {"(ζ, 0, 0)": {"ζ = 0": [0, 0, 0, 44, 50, 55, 57, 69, 77, 78, 78, 79, 84, 85, 89, 92, 92, 99, 113, 116, 126, 142, 143, 144, 167, 195, 195, 197, 197, 198, 201, 202, 203, 207, 208, 219, 221, 225, 226, 229, 233, 235, 236, 240, 243, 248, 248, 254, 257, 258, 260, 276, 294, 297, 300, 313, 322, 333, 347, 347], "ζ = 1/4*": [28, 31, 44, 50, 57, 58, 61, 65, 73, 74, 80, 81, 82, 84, 88, 92, 104, 105, 108, 119, 120, 136, 142, 143, 168, 175, 178, 190, 197, 200, 200, 201, 205, 211, 213, 214, 218, 228, 230, 232, 234, 236, 236, 237, 244, 250, 250, 252, 259, 259, 265, 272, 286, 290, 303, 310, 332, 337, 345, 346], "ζ = 1/2": [48, 48, 56, 56, 60, 60, 69, 69, 73, 73, 76, 76, 85, 85, 92, 92, 103, 103, 116, 116, 124, 124, 138, 138, 167, 167, 175, 175, 197, 197, 202, 202, 204, 204, 214, 214, 223, 223, 231, 231, 234, 234, 239, 239, 252, 252, 252, 252, 260, 260, 266, 266, 284, 284, 308, 308, 340, 340, 343, 343]}, "(0, ζ, 0)": {"ζ = 0": [0, 0, 0, 44, 50, 55, 57, 67, 78, 78, 78, 79, 84, 85, 89, 92, 92, 99, 113, 115, 126, 142, 143, 144, 167, 184, 195, 195, 197, 198, 201, 201, 202, 207, 208, 219, 221, 225, 226, 229, 233, 235, 236, 237, 243, 248, 248, 254, 257, 260, 264, 294, 297, 300, 306, 313, 320, 330, 347, 347], "ζ = 1/4*": [52, 57, 61, 67, 68, 76, 77, 82, 82, 91, 96, 98, 100, 106, 110, 113, 117, 118, 119, 120, 124, 126, 128, 131, 172, 175, 181, 186, 188, 193, 202, 205, 210, 210, 215, 218, 221, 223, 233, 238, 241, 246, 249, 250, 251, 260, 261, 261, 266, 266, 267, 285, 286, 287, 305, 314, 318, 320, 332, 333], "ζ = 1/2": [73, 73, 82, 82, 84, 84, 84, 84, 87, 87, 93, 93, 98, 98, 100, 100, 113, 113, 138, 138, 144, 144, 158, 158, 174, 174, 190, 190, 196, 196, 201, 201, 211, 211, 216, 216, 218, 218, 229, 229, 239, 239, 246, 246, 262, 262, 264, 264, 274, 274, 281, 281, 294, 294, 311, 311, 318, 318, 320, 320]}, "(0, 0, ζ)": {"ζ = 0": [0, 0, 0, 44, 50, 55, 57, 67, 77, 78, 78, 79, 84, 85, 89, 92, 92, 99, 115, 122, 126, 142, 143, 150, 180, 184, 195, 196, 197, 198, 198, 201, 202, 207, 207, 208, 221, 225, 226, 229, 233, 235, 236, 240, 243, 248, 248, 254, 256, 260, 264, 290, 297, 300, 306, 308, 313, 330, 347, 347], "ζ = 1/4*": [14, 14, 25, 39, 40, 58, 63, 63, 72, 75, 80, 82, 83, 86, 87, 88, 96, 97, 116, 122, 130, 141, 143, 149, 180, 184, 192, 192, 199, 199, 201, 201, 202, 206, 207, 208, 223, 226, 227, 229, 231, 235, 237, 240, 243, 248, 248, 251, 256, 258, 269, 286, 298, 302, 304, 306, 318, 328, 347, 347], "ζ = 1/2": [28, 28, 28, 28, 48, 48, 63, 63, 70, 70, 81, 81, 88, 88, 88, 88, 94, 94, 120, 120, 136, 136, 146, 146, 182, 182, 190, 190, 200, 200, 201, 201, 204, 204, 208, 208, 225, 225, 229, 229, 231, 231, 238, 238, 246, 246, 248, 248, 257, 257, 278, 278, 300, 300, 304, 304, 324, 324, 347, 347]}}, "density_of_states": {"bin_width_cm-1": 20, "percent_of_modes": [0, 1, 2, 9, 12, 6, 7, 2, 4, 6, 10, 9, 9, 7, 4, 5, 4, 1]}, "mean_frequency_cm-1": 186, "mean_frequency_by_element_cm-1": {"Tb": 108, "S": 238}, "debye_temperature_of_the_mean_frequency_K": 357, "widest_gap_cm-1": 9, "branch_groups": [{"branches": 24, "range_cm-1": [0, 158], "kinetic_energy_percent": {"Tb": 91}}, {"branches": 36, "range_cm-1": [167, 347], "kinetic_energy_percent": {"S": 94}}], "zero_point_energy_meV_per_atom": 34.6, "vibrational_free_energy_meV_per_atom": {"50 K": 34, "100 K": 31, "200 K": 13, "298 K": -15, "600 K": -143, "1000 K": -373}, "vibrational_entropy_J_per_K_mol_atoms": {"50 K": 3.2, "100 K": 10.3, "200 K": 22.9, "298 K": 31.8, "600 K": 48.5, "1000 K": 61.1}, "isochoric_heat_capacity_J_per_K_mol_atoms": {"50 K": 6.5, "100 K": 14.4, "200 K": 21.1, "298 K": 23.1, "600 K": 24.5, "1000 K": 24.8}, "isochoric_specific_heat_at_298_K_J_per_g_K": 0.279, "mean_on_site_force_constant_N_per_m": {"Tb": 129, "S": 113}, "rms_displacement_along_one_axis_at_298_K_Å": {"Tb": 0.08, "S": 0.083}, "rms_displacement_along_one_axis_at_0_K_Å": {"Tb": 0.034, "S": 0.05}, "rms_displacement_by_axis_at_298_K_Å": {"Tb": {"a": 0.085, "b": 0.072, "c": 0.084}, "S": {"a": 0.084, "b": 0.081, "c": 0.083}}}, "structure": {"cell": {"a": 7.329, "b": 3.901, "c": 15.232}, "sites": [["Tb", "4c", 0.1406, 0.25, 0.2046], ["Tb", "4c", 0.2659, 0.25, 0.9572], ["S", "4c", 0.0102, 0.25, 0.3924], ["S", "4c", 0.1508, 0.25, 0.7815], ["S", "4c", 0.3763, 0.25, 0.5677]], "relaxed_in": "r²SCAN", "starting_structure": "a calculated one from the Materials Project"}, "ground_state": {"method": "r²SCAN", "program": "our DFT code", "energy_above_hull_meV_per_atom": 5, "magnetic_order_without_4f_moments": "none"}, "notes_on_the_results": {"notes": ["The optical frequencies at Γ are without the shift of the longitudinal modes, which takes none above the highest.", "The zone's boundary is listed only where a wave doubles the cell. The softest mode there has 79% of its kinetic energy on Tb and 21% on S.", "The remaining notes are on the crystal's structure and ground state.", "The crystal lies 5 meV per atom above another structure of this formula, one from the Materials Project in space group Pnma too but with its atoms arranged differently.", "At its size, the gap in r²SCAN is typically 20 to 40% too narrow, by our tests, and can be under half the real one."]}, "run_times": {"this_property": ["Our DFT code, r²SCAN single point (20 atoms, 64 k-points): 36 s on 4 vCPUs (AMD EPYC).", "Our DFT code, r²SCAN single point, 82 runs: from 10 s (20 atoms, 64 k-points) to 86 s (40 atoms, 32 k-points) on 16 vCPUs (AMD EPYC), summing to 55 min.", "Our DFT code, r²SCAN DFPT permittivity and Born charges with their ground state (20 atoms, 48 k-points, 384-point k-mesh for the field's response in a reduced basis): 3.8 min on 16 vCPUs (AMD EPYC).", "phonopy, phonon spectrum and thermal properties from given force constants (20 atoms): 3 s on 4 vCPUs (AMD EPYC).", "phonopy, phonon density of states from given force constants (20 atoms): 3 s on 4 vCPUs (AMD EPYC).", "phonopy, phonon dispersion from given force constants (20 atoms): 2 s on 4 vCPUs (AMD EPYC).", "Together these used 16 vCPU-hours."]}}